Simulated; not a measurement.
{"material": "amorphous La₀.₈Y₀.₂O₁.₂₉N₀.₁₄ on GaN", "family": "amorphous insulators on GaN and silicon carbide", "design": {"channel": "GaN", "host": "La", "guest": "Y", "share": 0.2, "nitrogen": 0.1}, "what": "one cell of amorphous La₀.₈Y₀.₂O₁.₂₉N₀.₁₄", "formula": "La32Y8N6O51", "method": "Quenched from the melt with the learned potential PET-MAD, which also gave the vibrations, and relaxed with its cell in r²SCAN (our DFT code). The gap with vibrations is from one snapshot, so its difference from the gap at rest is noisy. A gap is at Γ. It passes over one filled level for every 20 anions, and up to as many empty ones that are spread over fewer than ten atoms. The optical permittivity is from r²SCAN in VASP.", "check_against_measurements": {"summary": "Barriers for holes were compared with 18 photoemission values from three groups, mostly of simple oxides on GaN. A change of insulator within one group's values was 0.63 eV off, against 1.03 eV for predicting no change, but among the metal oxides alone it was hardly better than predicting no change. Barriers for electrons failed the same check (1.6 eV off, no better than no change), and oxynitrides, the interface's own dipole and the other properties are unchecked.", "properties": {"barrier for holes": {"bar": "missed, with an error in a change of 0.63 eV, where 0.5 was allowed and predicting no change gives 1.03", "least_change_taken_as_resolved": "0.65 eV"}}, "failed": {"barrier for electrons": "an error in a change of 1.63 eV, against a bar of 0.50 and 1.60 for predicting no change"}}, "known_limit": "Against 12 measured cases on GaN and SiC, ten of this method's conduction edges were within about 0.8 eV, as often high as low. MgO's was about 3 eV too low, and that of an oxide of Al and Ti 1.5 eV too high. So a change in the barrier for electrons between insulators was no better than predicting none.", "caveats": ["By our own rule, a cell is partly crystallised if its cations' strongest Bragg peak is over half a perfect crystal's. Glassy ones have 0.15 to 0.4 of it, and some lie between.", "The hybrid's gaps of these glasses can miss those of real films by about 2 eV either way. Silica's is 9.9 eV against a measured 8.9 (Afanas'ev and Stesmans, 2000), and MgO's barriers on GaN are 2.3 eV for holes and 0.1 for electrons, against a measured 1.2 and 2.8 (Supardan and colleagues, 2019)."], "quench_ps": 13.8, "partly_crystallised": true, "density_g_cm3": 5.628, "optical_permittivity_zz": 5.084, "gap_ev": {"r2scan": 2.401, "hse06": 3.112, "dielectric_dependent_pbe0": 3.466, "dielectric_dependent_pbe0_with_vibrations": 3.298}, "cations": {"La": {"anions_around": 5.906, "median_bond_angstrom": 2.454}, "Y": {"anions_around": 5.375, "median_bond_angstrom": 2.265}}, "largest_force_left_ev_angstrom": 0.054, "structure_from_learned_potential": {"lattice_angstrom": [[12.101, 0.0, 0.0], [0.0, 12.101, 0.0], [0.0, 0.0, 12.101]], "sites_fractional": [["O", 0.5049, 0.9996, 0.5116], ["La", 0.0973, 0.0068, 0.6568], ["La", 0.6611, 0.4184, 0.3382], ["La", 0.3498, 0.9349, 0.3988], ["O", 0.0205, 0.3429, 0.3715], ["O", 0.2619, 0.2122, 0.9324], ["O", 0.792, 0.3097, 0.191], ["La", 0.8448, 0.1631, 0.6274], ["O", 0.2259, 0.4241, 0.8333], ["La", 0.6209, 0.349, 0.6151], ["O", 0.3473, 0.8173, 0.9225], ["Y", 0.6335, 0.0865, 0.8564], ["La", 0.393, 0.3369, 0.8496], ["O", 0.5408, 0.2853, 0.4364], ["O", 0.9681, 0.8301, 0.3206], ["O", 0.2045, 0.0005, 0.0512], ["O", 0.6506, 0.174, 0.6879], ["La", 0.3354, 0.8157, 0.7113], ["O", 0.5017, 0.1988, 0.9325], ["O", 0.5759, 0.1256, 0.232], ["O", 0.8636, 0.6225, 0.0689], ["La", 0.1049, 0.7519, 0.4373], ["O", 0.1878, 0.5549, 0.1108], ["La", 0.3964, 0.1339, 0.6231], ["O", 0.3379, 0.6126, 0.6479], ["La", 0.6353, 0.1058, 0.421], ["La", 0.8552, 0.6857, 0.2496], ["N", 0.7557, 0.9504, 0.8169], ["O", 0.4436, 0.8322, 0.2628], ["La", 0.1683, 0.536, 0.7017], ["O", 0.4314, 0.3178, 0.6641], ["O", 0.9772, 0.1323, 0.7593], ["Y", 0.5776, 0.7063, 0.3034], ["N", 0.8316, 0.3639, 0.6084], ["La", 0.9028, 0.2063, 0.32], ["La", 0.0472, 0.9356, 0.1811], ["Y", 0.1621, 0.8586, 0.9242], ["O", 0.5608, 0.9837, 0.0088], ["N", 0.2465, 0.6224, 0.3522], ["La", 0.6274, 0.914, 0.6589], ["O", 0.697, 0.576, 0.2436], ["O", 0.319, 0.1282, 0.4289], ["O", 0.8802, 0.6659, 0.8427], ["La", 0.3664, 0.0417, 0.9275], ["La", 0.7841, 0.7934, 0.9452], ["La", 0.6175, 0.2543, 0.0761], ["La", 0.1296, 0.4773, 0.2813], ["O", 0.5172, 0.767, 0.6911], ["O", 0.8816, 0.9352, 0.0599], ["La", 0.7106, 0.9861, 0.1467], ["O", 0.4803, 0.0102, 0.7606], ["O", 0.997, 0.1211, 0.5032], ["O", 0.6435, 0.5013, 0.7281], ["O", 0.4697, 0.6348, 0.1475], ["O", 0.1578, 0.4339, 0.5272], ["La", 0.5106, 0.6055, 0.7875], ["La", 0.4162, 0.235, 0.2972], ["Y", 0.8733, 0.3107, 0.0168], ["N", 0.9752, 0.4169, 0.8998], ["O", 0.1354, 0.7058, 0.8071], ["O", 0.0104, 0.1871, 0.9916], ["O", 0.0126, 0.9052, 0.8266], ["O", 0.6143, 0.6932, 0.928], ["La", 0.0352, 0.5921, 0.9824], ["La", 0.2715, 0.7286, 0.1905], ["La", 0.8373, 0.4867, 0.7738], ["Y", 0.8509, 0.9051, 0.4375], ["O", 0.7292, 0.7851, 0.3793], ["O", 0.1945, 0.8635, 0.3031], ["O", 0.7636, 0.1506, 0.9812], ["O", 0.1045, 0.7747, 0.0742], ["N", 0.2664, 0.3322, 0.2295], ["O", 0.5333, 0.56, 0.4121], ["O", 0.9795, 0.8501, 0.5676], ["O", 0.0593, 0.1221, 0.2456], ["O", 0.9803, 0.5901, 0.3716], ["La", 0.3701, 0.4742, 0.1125], ["La", 0.3596, 0.527, 0.476], ["La", 0.4984, 0.805, 0.044], ["Y", 0.9773, 0.7535, 0.7235], ["O", 0.9815, 0.5808, 0.6435], ["O", 0.7503, 0.0101, 0.5417], ["O", 0.7231, 0.3956, 0.9667], ["O", 0.7961, 0.0375, 0.3156], ["N", 0.7924, 0.3369, 0.4879], ["O", 0.5289, 0.3801, 0.1918], ["La", 0.0982, 0.2711, 0.8314], ["La", 0.1687, 0.1903, 0.1078], ["O", 0.6779, 0.7957, 0.1365], ["La", 0.1533, 0.2338, 0.4669], ["Y", 0.9071, 0.0398, 0.9048], ["La", 0.6566, 0.5495, 0.055], ["Y", 0.9586, 0.4605, 0.5015], ["O", 0.476, 0.4794, 0.9505], ["O", 0.2406, 0.9711, 0.7877], ["O", 0.2047, 0.1741, 0.6451], ["O", 0.2406, 0.8769, 0.5512]]}, "structure_after_r2scan": {"lattice_angstrom": [[12.014, -0.252, -0.701], [-0.252, 12.247, 0.073], [-0.701, 0.073, 12.191]], "sites_fractional": [["O", 0.4801, 0.9979, 0.494], ["La", 0.0836, 0.9985, 0.651], ["La", 0.7021, 0.3423, 0.2902], ["La", 0.2912, 0.9863, 0.3866], ["O", 0.0596, 0.3379, 0.4147], ["O", 0.3444, 0.2436, 0.9968], ["O", 0.6563, 0.1654, 0.2163], ["La", 0.8222, 0.1764, 0.587], ["O", 0.2296, 0.4292, 0.8819], ["La", 0.6164, 0.4127, 0.547], ["O", 0.3663, 0.8259, 0.9059], ["Y", 0.6376, 0.0852, 0.8432], ["La", 0.3882, 0.3571, 0.7969], ["O", 0.5721, 0.2331, 0.436], ["O", 0.9645, 0.8039, 0.3306], ["O", 0.2402, 0.01, 0.0072], ["O", 0.6621, 0.1431, 0.6705], ["La", 0.3518, 0.8399, 0.7032], ["O", 0.5055, 0.2183, 0.8317], ["O", 0.3925, 0.11, 0.2656], ["O", 0.8971, 0.6899, 0.1007], ["La", 0.1149, 0.7384, 0.4445], ["O", 0.1817, 0.5525, 0.1178], ["La", 0.4716, 0.1536, 0.6038], ["O", 0.3414, 0.6173, 0.6993], ["La", 0.5746, 0.0457, 0.345], ["La", 0.8463, 0.6526, 0.2756], ["N", 0.7497, 0.9441, 0.8132], ["O", 0.4649, 0.8255, 0.2577], ["La", 0.1665, 0.5598, 0.7521], ["O", 0.4121, 0.3576, 0.5842], ["O", 0.9672, 0.1482, 0.74], ["Y", 0.5645, 0.6727, 0.3228], ["N", 0.8205, 0.3809, 0.5933], ["La", 0.0034, 0.1636, 0.3293], ["La", 0.0336, 0.8892, 0.1786], ["Y", 0.1817, 0.8632, 0.9148], ["O", 0.55, 0.0429, 0.0], ["N", 0.2426, 0.6085, 0.3699], ["La", 0.6378, 0.9208, 0.6365], ["O", 0.6789, 0.5465, 0.2647], ["O", 0.2987, 0.1615, 0.4723], ["O", 0.8768, 0.6689, 0.8494], ["La", 0.3615, 0.0758, 0.8815], ["La", 0.7823, 0.7972, 0.9561], ["La", 0.5474, 0.2424, 0.0498], ["La", 0.1238, 0.4599, 0.2787], ["O", 0.5323, 0.7687, 0.6719], ["O", 0.9025, 0.9489, 0.0367], ["La", 0.7555, 0.0352, 0.1184], ["O", 0.4838, 0.9995, 0.736], ["O", 0.02, 0.1269, 0.5123], ["O", 0.6349, 0.4976, 0.7185], ["O", 0.4628, 0.625, 0.1513], ["O", 0.1637, 0.452, 0.5978], ["La", 0.5314, 0.6254, 0.7893], ["La", 0.3971, 0.2839, 0.3342], ["Y", 0.8718, 0.3073, 0.0205], ["N", 0.9536, 0.4185, 0.9042], ["O", 0.1362, 0.7367, 0.7817], ["O", 0.0264, 0.1893, 0.9939], ["O", 0.0147, 0.9146, 0.8185], ["O", 0.6088, 0.6932, 0.9571], ["La", 0.0198, 0.6054, 0.0073], ["La", 0.285, 0.7094, 0.2078], ["La", 0.8364, 0.4932, 0.7574], ["Y", 0.847, 0.8976, 0.4182], ["O", 0.7258, 0.7626, 0.3741], ["O", 0.1919, 0.8333, 0.3033], ["O", 0.7793, 0.1571, 0.9574], ["O", 0.1303, 0.7737, 0.0608], ["N", 0.2417, 0.3302, 0.2125], ["O", 0.521, 0.5533, 0.4502], ["O", 0.957, 0.8567, 0.5707], ["O", 0.1285, 0.0557, 0.2587], ["O", 0.99, 0.576, 0.3855], ["La", 0.3253, 0.4372, 0.0714], ["La", 0.349, 0.5412, 0.5218], ["La", 0.503, 0.8316, 0.0596], ["Y", 0.9618, 0.7599, 0.7243], ["O", 0.9767, 0.5874, 0.6543], ["O", 0.7342, 0.0106, 0.4867], ["O", 0.7156, 0.3667, 0.0788], ["O", 0.8767, 0.018, 0.2837], ["N", 0.7997, 0.3605, 0.4754], ["O", 0.5069, 0.3629, 0.1893], ["La", 0.0845, 0.2835, 0.8516], ["La", 0.2125, 0.1547, 0.1166], ["O", 0.6887, 0.8607, 0.1108], ["La", 0.1853, 0.2648, 0.56], ["Y", 0.914, 0.0431, 0.8821], ["La", 0.6085, 0.5334, 0.076], ["Y", 0.9746, 0.4595, 0.5143], ["O", 0.4801, 0.4566, 0.9427], ["O", 0.2375, 0.9685, 0.7691], ["O", 0.247, 0.2169, 0.7436], ["O", 0.2195, 0.8868, 0.5447]]}, "run_times": ["r²SCAN and HSE06 on the channel's crystal in our DFT code (4 atoms): 11 s on 16 vCPUs (Intel Xeon).", "melt, quench and vibrations of the glass with PET-MAD, 6 runs (97 atoms): 1,640 to 1,784 s each on 4 vCPUs (AMD EPYC).", "r²SCAN relaxation of the glass in our DFT code, 6 runs (97 atoms): 188 to 955 s each on 16 vCPUs (AMD EPYC, Intel Xeon).", "levels of the glass in our DFT code, once with HSE06 and twice with dielectric-dependent PBE0, 6 runs (97 atoms): 416 to 800 s each on 16 vCPUs (AMD EPYC, Intel Xeon).", "melt and quench of the insulator on the channel with PET-MAD, 10 runs (274 atoms): 851 to 2,939 s each on 16 vCPUs (AMD EPYC, Intel Xeon).", "r²SCAN relaxation of the stack in our DFT code, 10 runs (364 atoms): 649 to 2,013 s each on 16 vCPUs (AMD EPYC, Intel Xeon)."]}